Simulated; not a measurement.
{"formula": "Cu2O", "space_group": "Pn-3m", "property": "point defect", "of": {"defect": "Mn on Cu's site"}, "method": {"name": "r²SCAN supercell at one k-point, searched from several starting structures in PBEsol, corrected for its size, and set against HSE06's band edges, with the energies of the states that are stable or nearly so from a larger supercell of 120 atoms", "program": "VASP 6.6.1, with our DFT code for the band edges and the permittivity, and pydefect 0.10.1 for the correction", "known_error": "Twenty-nine levels of Ti to Cu, nearly all in tetrahedral semiconductors, were 0.2 eV from measured ones on average, but both in gaps of over 3.5 eV were 0.8 too high; formation energies were 0.5 eV off for Schottky and Frenkel pairs, nearly all in halides, and a like calculation of neutral oxygen vacancies was 0.8 eV off; those tests had no larger supercell."}, "notes": ["Only the nearest neighbours are listed, so longer bonds may be left out.", "The remaining notes are on the crystal's structure and ground state.", "r²SCAN binds monovalent Cu in oxides too weakly against divalent Cu and the metal, by about 0.1 eV for each Cu atom in our test against measurement. So it makes Cu₂O unstable against CuO and Cu, though the real one is stable.", "r²SCAN puts Cu's and Ag's filled d levels too high, so such a compound's gap is typically 0.8 to 1.5 eV too narrow, and can close."], "caution": "Some of these results are doubtful; see the notes after them.", "values": {"host_band_gap_eV": 2.03, "stable_charges": [1, 0], "further_charges_may_be_stable": true, "transition_levels": [{"charges": "+1/0", "above_valence_band_eV": 1.44, "below_conduction_band_eV": 0.59}], "formation_energy_with_fermi_level_at_valence_band_top_eV": {"+1": 1.25, "0": 2.69}, "formation_energy_with_fermi_level_in_mid_gap_eV": 2.27, "growth_for_these_energies": {"favours_the_defect": "most", "chemical_potentials_from_elements_at_0_K_eV": {"Mn": -3.12, "Cu": 0.0}, "in_equilibrium_with": ["the phases into which the crystal would decompose, in its place", "elemental Cu", "solid Cu₃MnO₄ from our own calculations"]}, "unpaired_electrons": {"+1": 5, "0": 4}, "capture_of_a_carrier": {"charge_before": 0, "captures": "hole", "zero_phonon_line_eV": 1.44, "relaxation_energy_eV": 0.09, "mean_phonon_energy_meV": null, "huang_rhys_factor": null, "classical_barrier_to_nonradiative_capture_eV": null, "emission_peak_if_radiative_eV": 1.34, "emission_width_at_300_K_eV": 0.16}}, "structure": {"origin_choice": 2, "cell": {"a": 4.246}, "sites": [["Cu", "4b", 0, 0, 0], ["O", "2a", 0.25, 0.25, 0.25]], "relaxed_in": "r²SCAN", "starting_structure": "a measured one from the Crystallography Open Database"}, "ground_state": {"method": "r²SCAN", "program": "our DFT code", "energy_above_hull_meV_per_atom": 27, "magnetic_order": "none"}, "notes_on_the_results": {"notes": ["Charges from +4 to 0 were calculated, in a supercell of 54 atoms whose images lie 9.5 Å apart. There, at one mean-value k-point, away from Γ, VASP relaxed 23 defect structures with PBEsol, and then, with r²SCAN, the best at each charge that the defect held. A relaxation stops, often at its first step in the second functional, once it is predicted to gain under 4 meV more in the first or 8 meV in the second, and that gain is counted. One that runs out of steps may have up to 50 meV left. The size correction (after Kumagai and Oba) uses a static permittivity of 9.2.", "Aligned by the mean electrostatic potential, HSE06's valence-band top lies 0.85 eV below r²SCAN's, and its conduction-band bottom 0.39 eV above r²SCAN's, whose gap is 0.79 eV with the supercell's settings. Unless it is said below, a deep level stays put while those edges move, so its depth changes by that edge's shift.", "With r²SCAN, VASP also relaxed the states that are stable or nearly so in a larger supercell, of 120 atoms whose images lie 12.7 Å apart, and corrected them likewise. That changed their energies by +0.01 eV at +1 and −0.04 eV at 0. The results include those changes, while the structures, the relaxation that follows a capture and any other state's energy are the first cell's. Counting from the valence-band top, the first cell alone gave (+1/0) at 1.48 eV.", "At a charge of +1, with five unpaired electrons and 87% of the atoms' spin on one Mn, it has 2 O at 1.89 Å, where Cu had 2 O at 1.84 Å. At a charge of 0, with four unpaired electrons and 94% of the atoms' spin on one Mn, it has 2 O at 1.88 Å, where Cu had 2 O at 1.84 Å.", "These energies put the crystal 27 meV per atom above its competing phases of other formulas, which is within the functional's error, so it is taken as level with them, which narrows the chemical potentials' range or fixes them.", "At a charge of 0 the defect can capture a hole from the valence-band top, which frees 1.44 eV. The atoms then move, by 2.4 amu^½ Å in mass-weighted distance, and give 0.09 eV to phonons, so the emission peaks at 1.34 eV. They relax too little within the cell for the phonons' energy to be told from noise, but by a classical estimate the band is 0.16 eV wide at half its height at 300 K. As it came, that energy is 26 meV, for a Huang–Rhys factor of 3.6, which is only for information. The two states' parabolas cross 4.8 eV up, which is the classical barrier to capture without light. Any error in HSE06's gap passes into these energies. This isn't the light of a transition within Mn's own d or f shells, which wasn't calculated. With so little relaxation the barrier can't be told from noise either. In our tests in GaN, this method's emission peaks were 0.15 to 0.9 eV too low.", "Where Mn has a partly filled d or f shell, its levels are less sure, since r²SCAN misplaces such a shell. No run was made at a negative charge, since the search stops where PBEsol shows no level of the defect's own for more electrons, so such a state isn't ruled out.", "With the Fermi level at the valence-band top, the formation energy is 4.24 eV at a charge of +2. By these runs that charge is never stable, and in a larger cell the defect may not keep it.", "O₂ is taken as no richer than at 1000 K and 1 bar, and all else is at 0 K. Elemental Mn is taken as antiferromagnetic, body-centred cubic δ-Mn. That came out below α-Mn, the real form at room temperature, in the collinear magnetic orders that we calculated."]}, "run_times": {"this_property": ["Our DFT code, r²SCAN single point (6 atoms, 108 k-points): 4 s on 4 vCPUs (AMD EPYC).", "Our DFT code, HSE06 single point (6 atoms, 256 k-points): 11 s on 16 vCPUs (AMD EPYC).", "Our DFT code, r²SCAN single point with band energies (6 atoms, 256 k-points, bands at 4 k-points): 6 s on 4 vCPUs (AMD EPYC).", "Our DFT code, r²SCAN DFPT Γ-point phonons, permittivity and Born charges with their ground state (6 atoms, 500 k-points, 500-point k-mesh for the density and further k-points of its own for the field's response): 13 s on 16 vCPUs (AMD EPYC).", "pydefect, finite-size charge corrections, 23 runs: 1 to 3 s each on 4 vCPUs (Intel Xeon), summing to 46 s.", "Its runs, timed or not, include those on the perfect crystal, and any on an element, but not those behind its hull of competing phases."]}}